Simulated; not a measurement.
{"formula": "YAgS2", "space_group": "I4_1md", "property": "effective masses", "method": {"name": "r²SCAN without spin–orbit coupling or phonons, as the bare bands' conductivity masses, averaged over each edge's carriers at 300 K", "program": "The DFT code and BoltzTraP2 26.3.1", "known_error": "In our tests against HSE06 with spin–orbit coupling, r²SCAN's mean masses were 8% off for the electrons of 12 semiconductors and 13% off for the holes of nine, which were mostly too light."}, "notes": ["A carrier's mass is the harmonic mean over directions.", "The distance to the next band is the least at one k-point, among the states within 0.1 eV of the edge.", "Coordinates of k are in the reciprocal axes of the conventional cell.", "The remaining notes are on the crystal's structure and ground state.", "r²SCAN puts Cu's and Ag's filled d levels too high, so such a compound's gap is typically 0.6 to 1.1 eV too narrow, and can close."], "caution": "The crystal's structure or ground state is in some doubt; see the notes after the results.", "structure": {"cell": {"a": 5.425, "c": 11.956}, "sites": [["Ag", "4a", 0, 0, 0], ["Y", "4a", 0, 0, 0.4629], ["S", "4a", 0, 0, 0.2312], ["S", "4a", 0, 0, 0.6902]], "relaxed_in": "r²SCAN", "starting_structure": "a calculated one from the Alexandria database"}, "values": {"electron_mass_mₑ": 0.29, "electron_masses_by_direction_mₑ": {"in the ab plane": 0.34, "along c": 0.23}, "electron_density_of_states_mass_mₑ": 0.29, "effective_density_of_conduction_states_at_300_K_per_cm3": 3.9e+18, "conduction_bottom_at": "Γ", "distance_to_the_next_conduction_band_eV": 0.23, "hole_mass_mₑ": 0.6, "hole_masses_by_direction_mₑ": {"in the ab plane": 0.42, "along c": 5.0}, "hole_density_of_states_mass_mₑ": 2.0, "effective_density_of_valence_states_at_300_K_per_cm3": 7.3e+19, "valence_top_at": "zone-boundary point k = (0.5, 0.5, 0)", "distance_to_the_next_valence_band_eV": 0.0}, "ground_state": {"method": "r²SCAN", "program": "dft", "energy_above_hull_meV_per_atom": 21, "magnetic_order": "none"}, "notes_on_the_results": {"notes": ["Two bands meet at the valence top, to within 5 meV.", "The remaining notes are on the crystal's structure and ground state.", "The crystal's relaxation began in space group Cc with 8 atoms in the primitive cell, and ended within 0.03 Å of the higher symmetry of space group I4_1md.", "The crystal lies 21 meV per atom above another structure of this formula, one built by analogy with a form of YCuS₂, in space group Pnma."]}, "run_times": {"this_property": ["r²SCAN single point with band energies (8 atoms, 60 k-points, bands at 89 k-points): 25 s on 4 vCPUs (Intel Xeon).", "r²SCAN single point with band energies, 4 runs (8 atoms, 60 k-points): from 11 s (bands at 320 k-points) to 20 s (bands at 294 k-points) on 16 vCPUs, summing to 55 s.", "BoltzTraP2, band interpolation and Boltzmann transport (8 atoms, 4 bands, 596 irreducible k-points): 7 s on 4 vCPUs (AMD EPYC).", "Together these used 17 vCPU-minutes."]}}